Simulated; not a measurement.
{"formula": "MnPt9Ga2", "space_group": "P4/mmm", "property": "orbital make-up of the electronic states", "method": {"name": "r²SCAN, with Löwdin's projections of the states", "program": "our DFT code", "known_error": "In our tests on 61 crystals, our DFT code and VASP agreed within 0.05 eV on a centre and 1 point on a share nine times in ten, but another choice of orbitals often changes a share by 10 to 60% of itself, and typically moves a centre by 0.1 eV, or by 0.3 for an early metal's d and 0.7 for a metal's p."}, "notes": ["Our DFT code projects the states on free atoms' orbitals, made orthogonal by Löwdin's method, and our own script averages over energy, so counts and shares are approximate.", "A shell's centre is the mean energy of the middle 80% of its filled states, over all its element's atoms, and its marks are the means around their 10% and 90% points. Its count includes its share of the bonds, so a formally empty shell has one too.", "Energies are from the Fermi level, and states are counted down to −12 eV, or −17 for Ga 4s and Ga 4p. A shell may have gaps between its marks, so its centre is a mean and needn't be a level. Weight in a distant band can pull a mark far out, and the centre too.", "Densities of states are of both spins, and are converged to about 5%, except beside narrow peaks and in dips. Those at the Fermi level are averaged over about 0.1 eV, so beside a steep edge they take in its tail.", "The rest of the states lies in shells that aren't named, such as most elements' outer s, or in no orbital, as between the atoms. Most metals' empty p shells aren't projected on, so their neighbours' counts and shares take in part of that weight.", "These states are calculated without spin–orbit coupling, which would split Pt 5d.", "The remaining notes are on the crystal's structure and ground state.", "r²SCAN can give a metal moments that are too large, or that the real one lacks, and can choose the wrong order."], "structure": {"cell": {"a": 3.911, "c": 11.728}, "sites": [["Mn", "1a", 0, 0, 0], ["Pt", "1c", 0.5, 0.5, 0], ["Pt", "2e", 0, 0.5, 0.5], ["Pt", "2h", 0.5, 0.5, 0.3341], ["Pt", "4i", 0, 0.5, 0.1672], ["Ga", "2g", 0, 0, 0.3331]], "relaxed_in": "r²SCAN", "starting_structure": "a calculated one from the Alexandria database"}, "values": {"filled_shells": {"Mn 3d": {"electrons_per_atom": 5.5, "centre_eV": -2.85, "lower_mark_eV": -5.2, "upper_mark_eV": -0.9}, "Pt 5d": {"electrons_per_atom": 8.9, "centre_eV": -3.47, "lower_mark_eV": -6.0, "upper_mark_eV": -1.1}, "Ga 4s": {"electrons_per_atom": 1.3, "centre_eV": -6.95, "lower_mark_eV": -9.8, "upper_mark_eV": -0.7}, "Ga 4p": {"electrons_per_atom": 2.1, "centre_eV": -5.01, "lower_mark_eV": -7.9, "upper_mark_eV": -1.7}}, "states_at_the_fermi_level_per_eV_per_atom": 0.79, "mean_states_per_eV_per_atom_in_ranges_from_the_fermi_level": {"−1.5 to 0 eV": 0.9, "−0.3 to 0 eV": 0.74, "0 to 0.3 eV": 0.69, "0 to 1.5 eV": 0.29}, "shares_at_the_fermi_level_percent": {"Pt 5d": 82, "Mn 3d": 3, "Ga 4s": 3, "Ga 4p": 2, "the rest": 10}, "states_at_the_fermi_level_per_eV_per_atom_of_its_element": {"Mn 3d": 0.33, "Pt 5d": 0.86, "Ga 4s": 0.13, "Ga 4p": 0.11}}, "ground_state": {"method": "r²SCAN", "program": "our DFT code", "energy_above_hull_meV_per_atom": 23, "magnetic_order": "ferromagnetic"}, "notes_on_the_results": {"notes": ["Within 1.5 eV of the Fermi level the density of states, per eV and atom and averaged over about 0.1 eV, is highest (1.37) at the lower end of that range. Within 1.5 eV of the Fermi level it is lowest (0.078) at +1.00 eV."]}, "run_times": {"this_property": ["Our DFT code, r²SCAN single point with density of states (12 atoms, 243 k-points, 1,734-point k-mesh for the density of states, spin-polarised): 51 s on 16 vCPUs (AMD EPYC)."]}}